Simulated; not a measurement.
{"material": "amorphous SiO₂/largely crystalline HfO₂ with an oxide layer of 50% In and 50% Sr", "family": "dipole layers between amorphous silica and largely crystalline hafnia", "design": {"dopant": "Sr", "codopant": "In", "share": 50}, "added_cations_1e14_per_cm2": {"In": 3.63, "Sr": 3.63}, "method": "Learned potentials made this structure. NEP89 quenched the two films, and PET-MAD relaxed them, and then, with every mass set to 25 u, melted the middle of the stack at 5000 K, held it at 3200 K for 4.5 ps, cooled it to 1400 K in 9 ps and then to 100 K, and relaxed it. r²SCAN at 500 eV (PAW, Γ point, dipole correction) then relaxed it for up to 12 steps, towards 0.12 eV/Å. Atoms tagged 0 stayed where the potentials put them, and those tagged 2 moved as one body. The undoped stacks' and crystalline oxides' values were calculated beforehand in the DFT code, with the same PAW files. A threshold shift is the vacuum step of a blank, which is the same stack with a layer of HfO₂, less this stack's.", "check_against_measurements": "This method missed its check: for six elements, differences between mean shifts were 0.32 V off, where 0.25 was allowed and predicting no change gives 0.44. That supports a large change's direction, and not its size. The other quantities are unchecked. No measured shift was compared for In. Measured with Sr alone, in other stacks: the most negative of five caps of unknown dose (Kirsch et al., Applied Physics Letters, 2008), whose shifts were 0.25 to 0.6 V in size (Sivasubramani et al., VLSI Symposium 2007).", "limits": "There is no silicon channel, gate metal or fixed charge, and the layer was put at the interface by hand. The potentials have no explicit long-range electrostatics. PET-MAD's energies favour large dipoles more than r²SCAN's do, so it probably exaggerates differences between layers. The slab's free faces can set its gap. The melt's height is fixed by an assumed volume for each oxide, which the added thickness mostly repeats.", "note": "This is one small glass. Its step scatters from glass to glass by 0.6 to 1.2 V, depending on the layer, so only the mean of many is a prediction. A state's shares are as the DFT code divides it among the atoms, and another division would give other shares.", "zero_of_the_shifts": "The blank only adds HfO₂ to HfO₂, which should shift nothing, yet its vacuum step lies 0.26 ± 0.05 V from that of the stack with no layer, for an unknown cause. So the zero of these shifts is unsure by about that much, and those from the blank were mostly more negative than the measured ones.", "threshold_shift_of_all_cells_V": {"mean": -0.814, "standard_error": 0.07, "cells": 127, "mean_from_the_stack_with_no_layer": -0.549}, "r2SCAN": {"vacuum_step_hafnia_less_silica_eV": -0.68, "slab_gap_eV": 3.292, "highest_filled_state_shares": {"O": 0.94, "Si": 0.0, "Hf": 0.05, "In": 0.0, "Sr": 0.0}, "lowest_empty_state_shares": {"O": 0.59, "Si": 0.05, "Hf": 0.06, "In": 0.27, "Sr": 0.03}, "threshold_shift_V": -0.734, "largest_force_left_eV_per_angstrom": 0.505, "dopants": {"In": {"effective_coordination_number": 4.37, "oxygen_bond_angstrom": 2.109, "share_of_its_oxygens_on_Si": 0.38, "share_of_its_oxygens_on_Hf": 0.62}, "Sr": {"effective_coordination_number": 6.46, "oxygen_bond_angstrom": 2.637, "share_of_its_oxygens_on_Si": 0.5, "share_of_its_oxygens_on_Hf": 0.58}}, "Si_O_Si_bridges": 43, "oxygens_on_one_Si": 10, "O_O_bonds": 0}, "structure_from_the_learned_potentials": {"cell_angstrom": [10.5, 10.5, 29.0], "elements": "O O O O O Si Si O Si Si Si O Si Si O O O Si O Si Si O O Si Si Si O O O O O Si O O O O O O O O Si O O O Si O O O O O O O O Si O O O Si Si O Si Si Si O Si O Si O O O O O Hf O O O Hf O Hf O O O O O O O Hf O O O Hf Hf O O O O Hf O O O O O O Hf Hf O Hf O Hf O O Hf O O Hf Hf O O Hf O Hf O Hf O Hf O Hf O O Hf O Hf O O Hf O O O O O O O Hf Hf In In O O O Sr O O In Sr O O Sr O O O In Sr", "tags": "101011000000111100101101001100010011001110100001010111001011010010110110211222221212112212212221212111111112222111222112211211122212121221211211111111111111111111", "positions_angstrom": [[0.588, 0.242, 16.553], [6.463, 9.793, 5.348], [9.175, 3.421, 12.632], [7.145, 3.904, 5.728], [6.018, 4.768, 12.253], [9.514, 0.766, 9.163], [5.062, 9.721, 6.186], [4.737, 3.018, 6.272], [2.286, 0.317, 6.265], [1.471, 7.931, 7.534], [6.609, 5.971, 8.621], [3.157, 4.156, 8.002], [2.235, 5.363, 12.034], [9.578, 4.787, 11.938], [1.403, 8.244, 9.134], [3.139, 4.208, 12.738], [5.326, 6.929, 8.246], [5.747, 4.28, 6.463], [2.784, 6.79, 12.529], [3.699, 2.698, 7.461], [1.456, 9.561, 10.114], [4.327, 1.544, 11.336], [3.79, 0.089, 5.629], [7.724, 10.133, 13.778], [8.681, 3.822, 6.296], [6.807, 9.943, 8.615], [10.449, 10.225, 9.946], [4.243, 8.982, 12.124], [4.597, 8.189, 6.076], [6.177, 4.528, 8.014], [0.676, 4.201, 8.64], [3.507, 1.508, 9.95], [8.748, 3.639, 7.916], [8.982, 10.395, 5.408], [8.474, 5.954, 12.356], [6.922, 5.893, 10.158], [1.889, 9.407, 6.977], [8.011, 6.479, 7.9], [9.663, 2.224, 9.863], [7.849, 0.558, 9.292], [2.157, 4.118, 9.286], [4.516, 2.015, 8.68], [6.715, 9.992, 12.426], [9.978, 0.842, 7.625], [9.97, 1.032, 6.009], [5.452, 10.163, 7.725], [8.366, 7.775, 5.586], [2.346, 2.676, 10.002], [2.732, 6.909, 7.282], [1.683, 8.999, 11.607], [0.962, 0.732, 5.401], [2.302, 8.769, 14.206], [2.665, 0.108, 9.712], [2.763, 8.431, 12.703], [9.45, 2.54, 5.649], [2.49, 1.681, 7.139], [6.312, 7.458, 12.084], [7.912, 9.303, 5.927], [5.799, 8.921, 11.608], [6.176, 9.235, 10.004], [9.066, 6.73, 6.64], [6.917, 6.005, 11.761], [4.341, 6.862, 6.937], [4.889, 5.607, 6.032], [5.507, 1.252, 15.393], [9.337, 5.275, 5.958], [9.749, 3.695, 9.165], [8.671, 0.811, 13.221], [0.046, 7.358, 6.97], [2.358, 5.262, 10.403], [9.366, 4.72, 10.334], [7.828, 9.237, 7.56], [9.615, 9.486, 22.112], [1.091, 3.471, 17.647], [0.043, 7.667, 16.844], [0.228, 0.736, 21.833], [6.947, 7.735, 23.203], [5.796, 2.486, 23.643], [4.356, 2.484, 22.123], [2.987, 9.477, 23.585], [9.087, 3.77, 18.04], [0.543, 5.986, 23.648], [3.882, 5.957, 19.969], [5.796, 5.989, 23.643], [4.867, 2.199, 14.107], [1.222, 9.266, 19.927], [6.948, 4.236, 23.208], [2.986, 5.98, 23.596], [8.061, 9.382, 19.55], [0.229, 4.234, 21.836], [9.613, 2.486, 22.115], [10.421, 5.481, 17.675], [2.95, 0.734, 21.638], [5.476, 4.234, 21.827], [2.987, 2.476, 23.601], [9.408, 2.741, 15.573], [9.614, 5.986, 22.111], [2.992, 0.628, 18.543], [0.544, 2.483, 23.652], [7.128, 2.692, 19.727], [1.16, 1.298, 12.459], [4.659, 9.184, 20.01], [6.094, 2.416, 16.354], [5.43, 2.669, 18.429], [2.652, 4.107, 19.512], [9.499, 5.771, 19.725], [2.326, 4.014, 16.091], [5.477, 7.732, 21.817], [4.359, 5.982, 22.122], [2.953, 7.722, 21.637], [8.235, 2.49, 23.58], [1.578, 0.715, 19.875], [8.705, 5.734, 16.438], [4.282, 2.791, 20.041], [1.696, 7.731, 23.222], [1.694, 4.231, 23.228], [8.204, 4.236, 21.624], [6.691, 0.295, 14.862], [5.05, 4.28, 13.989], [8.203, 0.74, 21.623], [6.944, 0.736, 23.206], [1.509, 2.686, 20.209], [4.469, 9.906, 17.998], [8.235, 9.486, 23.573], [7.852, 4.649, 19.516], [10.05, 1.235, 19.31], [7.968, 0.87, 19.315], [2.951, 4.224, 21.644], [0.545, 9.484, 23.65], [4.36, 9.482, 22.114], [8.406, 0.929, 17.4], [1.696, 0.732, 23.224], [6.527, 4.356, 17.872], [0.232, 7.736, 21.828], [7.839, 3.919, 16.284], [5.796, 9.486, 23.636], [8.236, 5.99, 23.575], [0.97, 5.384, 15.858], [8.206, 7.734, 21.621], [1.601, 5.812, 18.796], [3.731, 3.806, 17.742], [5.474, 0.736, 21.821], [10.223, 1.844, 17.284], [6.504, 8.164, 19.841], [10.328, 2.015, 13.804], [2.394, 7.601, 19.555], [6.038, 8.385, 17.896], [3.946, 5.101, 15.363], [0.586, 5.299, 12.384], [4.879, 6.163, 17.553], [6.672, 6.243, 19.658], [1.892, 2.618, 14.805], [2.937, 2.005, 12.974], [8.446, 8.987, 16.934], [4.44, 0.327, 16.142], [3.143, 8.32, 17.579], [7.194, 1.991, 11.672], [5.961, 0.71, 18.588], [8.409, 8.852, 14.421], [6.759, 4.641, 14.793], [1.603, 8.947, 16.269], [9.859, 6.798, 14.561]]}, "structure_after_r2SCAN": {"cell_angstrom": [10.5, 10.5, 29.0], "elements": "O O O O O Si Si O Si Si Si O Si Si O O O Si O Si Si O O Si Si Si O O O O O Si O O O O O O O O Si O O O Si O O O O O O O O Si O O O Si Si O Si Si Si O Si O Si O O O O O Hf O O O Hf O Hf O O O O O O O Hf O O O Hf Hf O O O O Hf O O O O O O Hf Hf O Hf O Hf O O Hf O O Hf Hf O O Hf O Hf O Hf O Hf O Hf O O Hf O Hf O O Hf O O O O O O O Hf Hf In In O O O Sr O O In Sr O O Sr O O O In Sr", "tags": "101011000000111100101101001100010011001110100001010111001011010010110110211222221212112212212221212111111112222111222112211211122212121221211211111111111111111111", "positions_angstrom": [[0.628, 0.709, 16.18], [6.463, 9.793, 5.348], [9.099, 3.607, 12.504], [7.145, 3.904, 5.728], [6.19, 4.774, 12.212], [9.474, 0.814, 9.16], [5.062, 9.721, 6.186], [4.737, 3.018, 6.272], [2.286, 0.317, 6.265], [1.471, 7.931, 7.534], [6.609, 5.971, 8.621], [3.157, 4.156, 8.002], [2.297, 5.473, 11.953], [9.601, 4.95, 11.85], [1.373, 8.266, 9.124], [3.27, 4.382, 12.628], [5.326, 6.929, 8.246], [5.747, 4.28, 6.463], [2.724, 6.938, 12.445], [3.699, 2.698, 7.461], [1.402, 9.61, 10.061], [4.319, 1.517, 11.263], [3.79, 0.089, 5.629], [7.842, 10.381, 13.533], [8.681, 3.822, 6.296], [6.807, 9.943, 8.615], [10.391, 10.248, 9.929], [4.232, 9.06, 12.001], [4.597, 8.189, 6.076], [6.177, 4.528, 8.014], [0.676, 4.201, 8.64], [3.468, 1.514, 9.918], [8.748, 3.639, 7.916], [8.982, 10.395, 5.408], [8.572, 6.18, 12.249], [6.921, 5.969, 10.153], [1.889, 9.407, 6.977], [8.011, 6.479, 7.9], [9.657, 2.268, 9.858], [7.814, 0.611, 9.236], [2.158, 4.15, 9.275], [4.516, 2.015, 8.68], [6.64, 10.09, 12.42], [9.978, 0.842, 7.625], [9.97, 1.032, 6.009], [5.452, 10.163, 7.725], [8.366, 7.775, 5.586], [2.349, 2.717, 10.002], [2.732, 6.909, 7.282], [1.627, 9.11, 11.57], [0.962, 0.732, 5.401], [2.309, 8.938, 14.094], [2.6, 0.146, 9.624], [2.772, 8.565, 12.602], [9.45, 2.54, 5.649], [2.49, 1.681, 7.139], [6.3, 7.514, 12.099], [7.912, 9.303, 5.927], [5.805, 8.974, 11.587], [6.218, 9.228, 9.992], [9.066, 6.73, 6.64], [6.987, 6.1, 11.758], [4.341, 6.862, 6.937], [4.889, 5.607, 6.032], [5.741, 1.597, 15.021], [9.337, 5.275, 5.958], [9.746, 3.731, 9.163], [8.7, 1.005, 12.777], [0.046, 7.358, 6.97], [2.386, 5.349, 10.32], [9.377, 4.844, 10.247], [7.828, 9.237, 7.56], [9.942, 10.102, 21.758], [1.404, 3.951, 17.444], [0.276, 8.204, 16.686], [0.555, 1.353, 21.478], [7.274, 8.352, 22.849], [6.122, 3.102, 23.288], [4.683, 3.101, 21.768], [3.314, 10.094, 23.23], [9.397, 4.439, 17.699], [0.87, 6.603, 23.294], [4.196, 6.572, 19.612], [6.123, 6.606, 23.288], [5.21, 2.309, 13.607], [1.518, 9.87, 19.572], [7.275, 4.853, 22.854], [3.313, 6.597, 23.242], [8.287, 10.007, 19.166], [0.556, 4.851, 21.481], [9.94, 3.103, 21.76], [10.695, 6.21, 17.379], [3.277, 1.351, 21.283], [5.803, 4.851, 21.472], [3.314, 3.093, 23.247], [9.695, 3.304, 15.228], [9.941, 6.603, 21.757], [3.252, 1.228, 18.152], [0.871, 3.1, 23.298], [7.372, 3.289, 19.406], [1.296, 1.468, 12.479], [4.982, 9.812, 19.665], [6.054, 3.039, 15.767], [5.682, 3.268, 18.072], [2.915, 4.681, 19.202], [9.77, 6.399, 19.426], [2.567, 4.508, 15.866], [5.804, 8.349, 21.462], [4.686, 6.599, 21.767], [3.28, 8.339, 21.282], [8.562, 3.106, 23.226], [1.884, 1.319, 19.545], [9.022, 6.338, 16.02], [4.575, 3.376, 19.692], [2.023, 8.348, 22.867], [2.021, 4.848, 22.874], [8.53, 4.852, 21.269], [7.061, 0.682, 14.761], [5.354, 4.448, 14.061], [8.53, 1.357, 21.269], [7.271, 1.353, 22.851], [1.792, 3.262, 19.966], [4.734, 10.457, 17.67], [8.562, 10.103, 23.218], [8.147, 5.228, 19.183], [10.335, 1.797, 18.948], [8.234, 1.498, 18.983], [3.278, 4.84, 21.29], [0.872, 10.1, 23.295], [4.687, 10.099, 21.76], [8.619, 1.719, 17.078], [2.023, 1.349, 22.869], [6.832, 4.882, 17.486], [0.558, 8.353, 21.473], [8.198, 4.589, 15.944], [6.123, 10.102, 23.281], [8.562, 6.606, 23.221], [1.205, 5.887, 15.595], [8.532, 8.35, 21.266], [1.887, 6.384, 18.496], [4.012, 4.411, 17.447], [5.801, 1.353, 21.466], [10.517, 2.448, 16.947], [6.788, 8.732, 19.476], [10.283, 2.189, 13.537], [2.679, 8.176, 19.241], [6.293, 8.96, 17.544], [4.159, 5.549, 15.084], [0.639, 5.368, 12.286], [5.18, 6.735, 17.129], [6.976, 6.816, 19.256], [2.328, 2.92, 14.808], [3.077, 2.244, 12.936], [8.716, 9.659, 16.595], [4.661, 0.677, 15.745], [3.4, 8.876, 17.284], [6.92, 2.224, 11.509], [6.219, 1.329, 18.125], [8.637, 9.17, 14.173], [6.924, 5.343, 14.627], [1.801, 9.515, 16.093], [10.309, 7.362, 14.173]]}, "run_times": ["melt and quench of 2 cells with the learned potential PET-MAD, 64 runs (162 atoms): 3,182 to 5,678 s each on 4 vCPUs (AMD EPYC, Intel Xeon).", "r²SCAN relaxation, 128 runs (162 atoms): 132 to 921 s each on 16 vCPUs (AMD EPYC, Intel Xeon).", "HSE06 single point, 4 runs (162 atoms): 503 to 770 s each on 16 vCPUs (AMD EPYC)."]}